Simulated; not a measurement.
{"formula": "ZrP", "space_group": "P6_3/mmc", "property": "electric field gradients and quadrupole couplings", "method": {"name": "r²SCAN", "program": "dft", "known_error": "In our tests on 74 crystals, 83 quadrupole couplings of various elements lay typically 10% from the measured ones, and within 25% four times in five, though small ones can be far off."}, "notes": ["The gradients are for atoms at rest. Vzz is the tensor's principal value of largest size. A coupling is the size of eQVzz/h, for the isotope's tabulated quadrupole moment Q (Stone, IAEA, INDC(NDS)-0833, 2021). A site's number counts its element's sites in the structure's order."], "caution": "Some of these results are doubtful; see the notes after them.", "values": {"sites": {"Zr": {"Vzz_1e21_V_per_m2": -3.24, "asymmetry": 0.0, "Vzz_axis": "along c", "isotope": "91Zr", "quadrupole_coupling_size_MHz": 13.8, "highest_NQR_line_MHz": 4.13}, "P1": {"Vzz_1e21_V_per_m2": 0.93, "asymmetry": 0.0}, "P2": {"Vzz_1e21_V_per_m2": -0.25, "asymmetry": 0.0}}}, "structure": {"cell": {"a": 3.71, "c": 12.558}, "sites": [["Zr", "4f", "1/3", "2/3", 0.616], ["P", "2a", 0, 0, 0], ["P", "2c", "1/3", "2/3", 0.25]], "relaxed_in": "r²SCAN", "starting_structure": "a calculated one from the Materials Project"}, "ground_state": {"method": "r²SCAN", "program": "dft", "energy_above_hull_meV_per_atom": 0, "magnetic_order": "none"}, "notes_on_the_results": {"notes": ["At P1 and P2, a coarser mesh of k-points may change the gradient by up to a quarter, or by 0.04 × 10²¹ V/m² where it is small.", "The remaining notes are on the crystal's structure and ground state.", "Learned potentials relaxed some other structures of this formula and put them higher, and DFT didn't calculate them, so one may still be lower."]}, "run_times": {"this_property": ["r²SCAN single point with electric field gradients (8 atoms, 3,388 k-points): 7 s on 16 vCPUs (Intel Xeon).", "r²SCAN single point with electric field gradients (8 atoms, 1,445 k-points): 6 s on 4 vCPUs (AMD EPYC).", "Together these used 2.3 vCPU-minutes."]}}